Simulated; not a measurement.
{"material": "amorphous SiO₂/largely crystalline HfO₂ with an oxide layer of 75% Y and 25% Ge", "family": "dipole layers between amorphous silica and largely crystalline hafnia", "design": {"dopant": "Y", "codopant": "Ge", "share": 25}, "added_cations_1e14_per_cm2": {"Ge": 1.81, "Y": 5.44}, "method": "Learned potentials made this structure. NEP89 quenched the two films, and PET-MAD relaxed them, and then, with every mass set to 25 u, melted the middle of the stack at 5000 K, held it at 3200 K for 4.5 ps, cooled it to 1400 K in 9 ps and then to 100 K, and relaxed it. r²SCAN at 500 eV (PAW, Γ point, dipole correction) then relaxed it for up to 12 steps, towards 0.12 eV/Å. Atoms tagged 0 stayed where the potentials put them, and those tagged 2 moved as one body. The undoped stacks' and crystalline oxides' values were calculated beforehand in the DFT code, with the same PAW files. A threshold shift is the vacuum step of a blank, which is the same stack with a layer of HfO₂, less this stack's.", "check_against_measurements": "This method missed its check: for six elements, differences between mean shifts were 0.32 V off, where 0.25 was allowed and predicting no change gives 0.44. That supports a large change's direction, and not its size. The other quantities are unchecked. No measured shift was compared for Ge. Measured with Y alone, in other stacks: −0.14 V for 0.1 nm of its oxide, and −0.22 V for 0.7 nm (Zheng et al., IEEE Transactions on Electron Devices, 2022).", "limits": "There is no silicon channel, gate metal or fixed charge, and the layer was put at the interface by hand. The potentials have no explicit long-range electrostatics. PET-MAD's energies favour large dipoles more than r²SCAN's do, so it probably exaggerates differences between layers. The slab's free faces can set its gap. The melt's height is fixed by an assumed volume for each oxide, which the added thickness mostly repeats.", "note": "This is one small glass. Its step scatters from glass to glass by 0.6 to 1.2 V, depending on the layer, so only the mean of many is a prediction. A state's shares are as the DFT code divides it among the atoms, and another division would give other shares.", "zero_of_the_shifts": "The blank only adds HfO₂ to HfO₂, which should shift nothing, yet its vacuum step lies 0.26 ± 0.05 V from that of the stack with no layer, for an unknown cause. So the zero of these shifts is unsure by about that much, and those from the blank were mostly more negative than the measured ones.", "threshold_shift_of_all_cells_V": {"mean": -0.322, "standard_error": 0.075, "cells": 128, "mean_from_the_stack_with_no_layer": -0.057}, "r2SCAN": {"vacuum_step_hafnia_less_silica_eV": -0.303, "slab_gap_eV": 3.212, "highest_filled_state_shares": {"Si": 0.0, "O": 0.95, "Hf": 0.05, "Ge": 0.0, "Y": 0.0}, "lowest_empty_state_shares": {"Si": 0.07, "O": 0.58, "Hf": 0.05, "Ge": 0.27, "Y": 0.02}, "threshold_shift_V": -1.324, "largest_force_left_eV_per_angstrom": 0.101, "dopants": {"Ge": {"effective_coordination_number": 4.3, "oxygen_bond_angstrom": 1.776, "share_of_its_oxygens_on_Si": 0.75, "share_of_its_oxygens_on_Hf": 0.0}, "Y": {"effective_coordination_number": 5.07, "oxygen_bond_angstrom": 2.25, "share_of_its_oxygens_on_Si": 0.45, "share_of_its_oxygens_on_Hf": 0.58}}, "Si_O_Si_bridges": 39, "oxygens_on_one_Si": 18, "O_O_bonds": 0}, "structure_from_the_learned_potentials": {"cell_angstrom": [10.5, 10.5, 29.0], "elements": "Si Si O O Si O O Si O Si Si Si O O O O Si Si O O O O Si O O O O O Si O Si O O O O O Si O Si O Si O O O O O O O O O Si O Si Si Si Si O Si O O O O O Si Si O O O O O O Si O O O O O O Hf O O O O O Hf O O Hf O Hf O O Hf O O O Hf Hf O Hf Hf O O Hf O O O O Hf Hf O Hf Hf Hf O O O O Hf O O O O O O O Hf O Hf Hf O O Hf O O O O Hf Hf Hf O Hf O O Ge O O O Y Y Y O O O O Y O O O O Y Ge O O Y", "tags": "100111101110010111010010101001011010100111000111111010001110000100111010112212212112222221111121121222211212222121211112221111112122212121211122111111111111111111111", "positions_angstrom": [[9.257, 5.239, 14.246], [10.06, 7.42, 6.168], [2.42, 7.739, 7.307], [3.724, 7.752, 9.495], [7.397, 1.342, 12.362], [0.875, 3.596, 9.352], [5.886, 6.037, 9.559], [6.4, 3.985, 6.715], [9.514, 6.385, 10.258], [4.908, 0.103, 11.852], [6.591, 3.813, 14.146], [7.18, 6.887, 5.862], [9.618, 8.591, 7.22], [5.438, 10.161, 10.384], [2.889, 2.609, 8.231], [0.571, 9.274, 9.524], [1.06, 4.222, 10.833], [6.718, 4.546, 9.394], [6.654, 5.325, 5.772], [1.544, 5.739, 11.27], [2.307, 5.9, 5.511], [6.117, 7.909, 5.131], [4.362, 6.372, 10.033], [0.992, 3.598, 6.705], [3.753, 4.814, 9.856], [8.722, 7.001, 5.302], [1.784, 8.04, 12.286], [6.251, 1.048, 8.278], [8.091, 9.01, 7.585], [4.033, 6.431, 11.656], [3.432, 8.661, 8.157], [1.89, 0.75, 10.423], [6.929, 2.843, 12.773], [0.709, 1.144, 8.152], [5.695, 3.38, 9.802], [4.889, 4.062, 7.284], [9.027, 5.24, 11.251], [2.571, 5.163, 7.985], [4.986, 8.916, 5.756], [10.09, 4.007, 11.419], [1.437, 10.495, 9.042], [1.812, 0.987, 13.23], [0.806, 8.001, 5.264], [0.138, 6.085, 6.929], [6.625, 2.439, 6.133], [5.484, 9.435, 18.545], [7.52, 1.173, 10.736], [8.885, 5.841, 12.749], [8.736, 0.948, 13.182], [7.693, 4.579, 10.667], [2.518, 6.544, 12.356], [2.778, 10.134, 8.149], [9.065, 9.87, 13.476], [1.266, 2.675, 8.04], [3.678, 4.028, 8.351], [6.469, 0.862, 6.654], [2.59, 5.979, 13.84], [7.327, 9.582, 16.167], [7.869, 4.558, 14.797], [7.447, 4.266, 7.914], [7.717, 10.283, 6.598], [4.834, 8.659, 7.363], [3.55, 8.438, 5.07], [6.769, 0.252, 9.604], [1.484, 5.181, 6.759], [7.299, 7.582, 7.348], [2.216, 3.357, 11.681], [7.78, 9.553, 9.102], [10.161, 4.469, 19.509], [5.354, 0.035, 5.729], [3.718, 9.716, 12.428], [2.321, 7.546, 5.692], [7.949, 9.652, 17.695], [0.261, 2.102, 18.897], [3.679, 4.288, 23.879], [6.124, 7.782, 23.927], [5.244, 6.642, 18.697], [6.444, 6.03, 22.115], [7.561, 0.782, 22.395], [2.63, 0.74, 20.172], [3.723, 6.027, 21.919], [2.889, 7.793, 20.179], [1.211, 4.174, 16.498], [8.978, 9.53, 21.918], [7.562, 4.281, 22.401], [8.932, 7.782, 23.876], [3.678, 0.783, 23.87], [2.313, 7.779, 22.397], [6.119, 0.778, 23.92], [4.317, 2.57, 16.288], [7.851, 2.535, 18.145], [2.813, 2.576, 18.105], [1.618, 7.743, 18.408], [0.05, 7.233, 19.43], [8.926, 0.784, 23.871], [5.971, 2.831, 15.242], [2.75, 5.336, 15.813], [10.226, 6.03, 23.504], [2.364, 5.749, 18.441], [2.313, 4.281, 22.401], [4.978, 9.528, 23.498], [6.443, 2.532, 22.113], [1.198, 9.531, 22.117], [9.013, 2.645, 19.758], [4.217, 1.638, 11.76], [6.123, 4.277, 23.93], [5.215, 0.848, 20.08], [8.972, 2.535, 21.919], [4.975, 6.029, 23.506], [2.309, 0.782, 22.399], [3.722, 2.538, 21.92], [9.005, 6.125, 19.818], [7.564, 7.78, 22.4], [3.996, 2.461, 19.787], [1.194, 6.03, 22.11], [0.465, 9.12, 17.45], [5.533, 4.792, 13.464], [7.62, 7.677, 20.217], [1.311, 3.905, 18.576], [8.93, 4.288, 23.876], [3.726, 9.528, 21.914], [1.192, 2.531, 22.109], [2.935, 9.387, 18.137], [7.919, 6.13, 18.073], [5.026, 4.215, 19.836], [7.755, 4.312, 20.232], [3.948, 9.719, 19.88], [5.337, 2.306, 18.063], [10.225, 9.53, 23.506], [3.822, 5.828, 19.829], [0.874, 7.778, 23.926], [0.869, 0.782, 23.928], [4.975, 2.531, 23.505], [4.374, 4.658, 16.712], [0.873, 4.278, 23.927], [2.507, 4.093, 20.295], [3.682, 7.781, 23.869], [6.825, 7.829, 18.372], [10.224, 2.531, 23.503], [1.059, 2.744, 14.91], [8.581, 8.993, 12.249], [6.716, 0.795, 18.562], [6.449, 9.529, 22.107], [8.972, 6.032, 21.918], [2.443, 1.629, 11.747], [2.983, 3.343, 14.848], [3.375, 0.828, 16.228], [6.182, 0.321, 12.819], [6.482, 4.38, 18.206], [10.209, 8.152, 11.098], [4.808, 3.86, 11.742], [0.188, 9.529, 13.589], [9.829, 6.45, 15.096], [2.509, 9.062, 14.863], [8.516, 9.511, 15.006], [0.358, 8.256, 15.525], [7.876, 0.952, 20.193], [0.434, 1.33, 15.973], [2.035, 7.124, 16.452], [6.228, 0.273, 16.212], [4.3, 9.44, 16.338], [2.113, 9.604, 13.304], [6.411, 8.22, 16.236], [10.292, 3.988, 14.112], [1.448, 0.626, 17.72]]}, "structure_after_r2SCAN": {"cell_angstrom": [10.5, 10.5, 29.0], "elements": "Si Si O O Si O O Si O Si Si Si O O O O Si Si O O O O Si O O O O O Si O Si O O O O O Si O Si O Si O O O O O O O O O Si O Si Si Si Si O Si O O O O O Si Si O O O O O O Si O O O O O O Hf O O O O O Hf O O Hf O Hf O O Hf O O O Hf Hf O Hf Hf O O Hf O O O O Hf Hf O Hf Hf Hf O O O O Hf O O O O O O O Hf O Hf Hf O O Hf O O O O Hf Hf Hf O Hf O O Ge O O O Y Y Y O O O O Y O O O O Y Ge O O Y", "tags": "100111101110010111010010101001011010100111000111111010001110000100111010112212212112222221111121121222211212222121211112221111112122212121211122111111111111111111111", "positions_angstrom": [[9.327, 4.89, 14.334], [10.06, 7.42, 6.168], [2.42, 7.739, 7.307], [3.752, 7.699, 9.476], [7.555, 1.17, 12.353], [0.879, 3.575, 9.354], [5.926, 5.99, 9.523], [6.4, 3.985, 6.715], [9.618, 6.213, 10.373], [5.0, 0.012, 11.864], [6.712, 3.497, 14.188], [7.18, 6.887, 5.862], [9.618, 8.591, 7.22], [5.472, 10.138, 10.36], [2.889, 2.609, 8.231], [0.61, 9.244, 9.511], [1.086, 4.083, 10.874], [6.752, 4.504, 9.412], [6.654, 5.325, 5.772], [1.627, 5.576, 11.29], [2.307, 5.9, 5.511], [6.117, 7.909, 5.131], [4.413, 6.325, 10.021], [0.992, 3.598, 6.705], [3.794, 4.77, 9.84], [8.722, 7.001, 5.302], [1.979, 7.826, 12.258], [6.251, 1.048, 8.278], [8.091, 9.01, 7.585], [4.158, 6.3, 11.657], [3.432, 8.661, 8.157], [1.985, 0.724, 10.385], [7.178, 2.685, 12.773], [0.709, 1.144, 8.152], [5.743, 3.322, 9.803], [4.889, 4.062, 7.284], [9.066, 5.08, 11.343], [2.571, 5.163, 7.985], [4.986, 8.916, 5.756], [10.122, 3.83, 11.454], [1.443, 10.492, 9.042], [1.868, 0.744, 13.205], [0.806, 8.001, 5.264], [0.138, 6.085, 6.929], [6.625, 2.439, 6.133], [5.764, 8.82, 18.451], [7.617, 1.089, 10.716], [8.899, 5.553, 12.875], [8.88, 0.663, 13.138], [7.706, 4.532, 10.696], [2.644, 6.32, 12.378], [2.778, 10.134, 8.149], [9.199, 9.571, 13.381], [1.266, 2.675, 8.04], [3.678, 4.028, 8.351], [6.469, 0.862, 6.654], [2.742, 5.627, 13.8], [7.52, 9.038, 16.044], [7.92, 4.279, 14.933], [7.447, 4.266, 7.914], [7.717, 10.283, 6.598], [4.834, 8.659, 7.363], [3.55, 8.438, 5.07], [6.794, 0.236, 9.592], [1.484, 5.181, 6.759], [7.299, 7.582, 7.348], [2.257, 3.204, 11.681], [7.778, 9.533, 9.084], [10.437, 3.85, 19.513], [5.354, 0.035, 5.729], [3.836, 9.586, 12.421], [2.321, 7.546, 5.692], [8.194, 9.066, 17.543], [0.527, 1.543, 18.759], [3.972, 3.679, 23.739], [6.418, 7.173, 23.787], [5.533, 6.05, 18.564], [6.737, 5.422, 21.975], [7.854, 0.174, 22.255], [2.906, 0.163, 20.018], [4.016, 5.418, 21.779], [3.158, 7.193, 20.036], [1.336, 3.725, 16.465], [9.271, 8.921, 21.778], [7.855, 3.673, 22.261], [9.225, 7.174, 23.736], [3.971, 0.174, 23.73], [2.606, 7.171, 22.257], [6.413, 0.169, 23.78], [4.491, 2.044, 16.197], [8.121, 1.936, 18.002], [3.056, 2.056, 17.96], [1.874, 7.188, 18.284], [0.33, 6.565, 19.271], [9.219, 0.176, 23.731], [6.159, 2.356, 15.163], [2.948, 4.844, 15.807], [10.519, 5.421, 23.364], [2.67, 5.179, 18.225], [2.606, 3.673, 22.261], [5.271, 8.919, 23.358], [6.736, 1.924, 21.973], [1.491, 8.922, 21.977], [9.271, 2.038, 19.63], [4.291, 1.54, 11.818], [6.416, 3.668, 23.79], [5.48, 0.274, 19.931], [9.265, 1.927, 21.779], [5.268, 5.42, 23.366], [2.603, 0.173, 22.259], [4.016, 1.929, 21.78], [9.261, 5.508, 19.686], [7.857, 7.171, 22.26], [4.264, 1.883, 19.649], [1.487, 5.421, 21.97], [0.707, 8.603, 17.402], [5.592, 4.464, 13.573], [7.899, 7.073, 20.068], [1.544, 3.358, 18.502], [9.223, 3.679, 23.736], [4.019, 8.919, 21.774], [1.486, 1.922, 21.969], [3.207, 8.824, 18.019], [8.197, 5.525, 17.934], [5.29, 3.633, 19.688], [8.01, 3.704, 20.079], [4.227, 9.136, 19.753], [5.577, 1.742, 17.925], [10.518, 8.921, 23.366], [4.101, 5.248, 19.678], [1.168, 7.169, 23.786], [1.162, 0.173, 23.788], [5.268, 1.922, 23.365], [4.591, 4.135, 16.609], [1.166, 3.669, 23.787], [2.784, 3.534, 20.152], [3.975, 7.172, 23.729], [7.111, 7.223, 18.232], [10.517, 1.922, 23.363], [1.118, 2.35, 14.908], [8.707, 8.758, 12.115], [6.965, 0.218, 18.421], [6.742, 8.92, 21.967], [9.265, 5.424, 21.778], [2.518, 1.49, 11.781], [3.068, 2.874, 14.808], [3.637, 0.272, 16.136], [6.304, 0.187, 12.79], [6.756, 3.785, 18.058], [10.415, 7.985, 11.076], [4.879, 3.77, 11.755], [0.321, 9.206, 13.458], [9.988, 6.065, 15.174], [2.642, 8.707, 14.792], [8.682, 9.09, 14.868], [0.555, 7.87, 15.443], [8.15, 0.34, 20.04], [0.676, 0.802, 15.868], [2.264, 6.688, 16.316], [6.433, -0.269, 16.128], [4.517, 8.865, 16.224], [2.241, 9.382, 13.284], [6.625, 7.67, 16.076], [10.296, 3.595, 14.139], [1.733, 0.084, 17.62]]}, "run_times": ["melt and quench of 2 cells with the learned potential PET-MAD, 64 runs (165 atoms): 2,286 to 6,324 s each on 4 vCPUs (AMD EPYC, Intel Xeon).", "r²SCAN relaxation, 128 runs (165 atoms): 93 to 1,275 s each on 16 vCPUs (AMD EPYC, Intel Xeon).", "HSE06 single point, 4 runs (165 atoms): 415 to 929 s each on 16 vCPUs (AMD EPYC, Intel Xeon)."]}